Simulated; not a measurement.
{"formula": "Ba3Ni7B2", "space_group": "R-3m", "property": "orbital make-up of the electronic states", "method": {"name": "r²SCAN, with Löwdin's projections of the states", "program": "our DFT code", "known_error": "In our tests on 61 crystals, our DFT code and VASP agreed within 0.05 eV on a centre and 1 point on a share nine times in ten, but another choice of orbitals often changes a share by 10 to 60% of itself, and typically moves a centre by 0.1 eV, or by 0.3 for an early metal's d and 0.7 for a metal's p."}, "notes": ["Our DFT code projects the states on free atoms' orbitals, made orthogonal by Löwdin's method, and our own script averages over energy, so counts and shares are approximate.", "A shell's centre is the mean energy of the middle 80% of its filled states, over all its element's atoms, and its marks are the means around their 10% and 90% points. Its count includes its share of the bonds, so a formally empty shell has one too.", "Energies are from the Fermi level, and states are counted down to −12 eV, or −17 for Ba 5p and B 2p. A shell may have gaps between its marks, so its centre is a mean and needn't be a level. Weight in a distant band can pull a mark far out, and the centre too.", "Densities of states are of both spins, and are converged to about 5%, except beside narrow peaks and in dips. Those at the Fermi level are averaged over about 0.1 eV, so beside a steep edge they take in its tail.", "The rest of the states lies in shells that aren't named, such as most elements' outer s, or in no orbital, as between the atoms. Most metals' empty p shells aren't projected on, so their neighbours' counts and shares take in part of that weight.", "The empty d shell of Ba is projected on for the shares, and not for the counts.", "The d shell of Ba is wide enough to take in part of the neighbours' states, so its weight at the Fermi level can be too high.", "These states are calculated without spin–orbit coupling, which would split Ba 5p."], "values": {"filled_shells": {"Ba 5p": {"electrons_per_atom": 5.9, "centre_eV": -13.61, "lower_mark_eV": -14.9, "upper_mark_eV": -11.7}, "Ni 3d": {"electrons_per_atom": 8.9, "centre_eV": -1.86, "lower_mark_eV": -3.3, "upper_mark_eV": -1.0}, "B 2p": {"electrons_per_atom": 2.9, "centre_eV": -3.95, "lower_mark_eV": -6.1, "upper_mark_eV": -1.2}}, "states_at_the_fermi_level_per_eV_per_atom": 0.39, "mean_states_per_eV_per_atom_in_ranges_from_the_fermi_level": {"−1.5 to 0 eV": 1.43, "−0.3 to 0 eV": 0.45, "0 to 0.3 eV": 0.45, "0 to 1.5 eV": 0.53}, "shares_at_the_fermi_level_percent": {"Ni 3d": 55, "Ba 5d": 17, "B 2p": 13, "the rest": 15}, "states_at_the_fermi_level_per_eV_per_atom_of_its_element": {"Ba 5d": 0.26, "Ni 3d": 0.37, "B 2p": 0.31}}, "structure": {"cell": {"a": 5.411, "c": 22.17}, "sites": [["Ba", "3a", 0, 0, 0], ["Ba", "6c", 0, 0, 0.1455], ["Ni", "3b", 0, 0, 0.5], ["Ni", "18h", 0.1577, 0.8423, 0.3929], ["B", "6c", 0, 0, 0.3279]], "relaxed_in": "r²SCAN", "starting_structure": "a calculated one from the Alexandria database"}, "ground_state": {"method": "r²SCAN", "program": "our DFT code", "energy_above_hull_meV_per_atom": 144, "magnetic_order": "none"}, "notes_on_the_results": {"notes": ["Within 1.5 eV of the Fermi level the density of states, per eV and atom and averaged over about 0.1 eV, is highest (3.31) at −1.40 eV. It stays above half of that from −2.58 to −0.98 eV, which reaches beyond those 1.5 eV. Within 1.5 eV of the Fermi level it is lowest (0.35) at −0.35 eV."]}, "run_times": {"this_property": ["Our DFT code, r²SCAN single point with density of states, 2 runs (12 atoms, 8×8×8 k-mesh, 14×14×14 k-mesh for the density of states): 53 to 62 s each on 16 vCPUs (Intel Xeon).", "Of these, the runs added for the analysis of the shells (methods run: r²SCAN) used 17 vCPU-minutes.", "Of these, the runs added for the analysis of the Fermi level (methods run: r²SCAN) used 14 vCPU-minutes.", "A calculation may also rest on runs that weren't added for it."]}}